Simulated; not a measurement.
{"material": "LaH₂ on ZnO(0001)", "family": "contacts to zinc oxide and gallium oxide", "design": {"semiconductor": "ZnO", "face": "(0001)", "contact": "LaH2"}, "name": "LaH₂ on ZnO(0001)", "semiconductor": "ZnO", "semiconductor_face": "(0001)", "contact": "LaH2", "contact_structure": "relaxed from COD 1538926", "contact_space_group": "Fm-3m", "spin": "none, so any magnetic order is left out", "terminating_element": null, "segregated_element": null, "method": "Periodic cells of alternating semiconductor and contact, each with two interfaces and its own orientation of the contact, which takes the strain. The learned potential PET-MAD chose each cell's endings and arrangement. Our DFT code then relaxed all but the semiconductor's middle in r²SCAN (PAW, 480 eV). A barrier joins r²SCAN's Fermi level to the bulk's HSE06 band edges through the electrostatic potential in that middle, with spin–orbit coupling in the valence edge. It is the named face's, and the interface energy is the mean of that face's and the opposite one's. The interface energy is against the bulk semiconductor and the strained contact, whose strain energy is the learned potential's, at the chemical potentials given, which are in the middle of any range that is left free, and against the pure element for any added atoms. That with no reservoir has each cell at the potentials that favour it least, of those that the two crystals allow. A relaxation has settled once its forces are under 0.12 eV/Å and the next step promises under 0.03 eV, or once they are under 0.35 eV/Å and two steps have gained under 0.03 eV.", "check_against_measurements": {"summary": "This method failed its comparison with measurements on such contacts. Against published electron barriers of 28 contacts on ZnO and β-Ga₂O₃, it was 0.57 eV off (root mean square), and 0.28 eV too low on average. The difference between two contacts was 0.75 eV off, which is worse than the 0.25 eV of predicting none, as it makes barriers vary with the metal far more than measured ones do. Compounds and interface energies are unchecked. That comparison came before the search was made to favour stoichiometric faces, and a rerun of most of its cases was still worse than predicting none. The calculated gaps of ZnO and β-Ga₂O₃ are only 2.50 and 4.19 eV, against a measured 3.35 (as quoted in Allen's thesis, University of Canterbury, 2008) and 4.88 (as quoted by Mock et al., Physical Review B 96, 245205, 2017), so hole barriers are probably too low. So these values are this method's, and aren't known to be a real contact's.", "properties": {}}, "notes": ["on this polar face the barrier is rough, as the potential's slope in the semiconductor's middle is followed in a straight line to the face", "every interface is clean and at 0 K; the search lets the outer 3 to 4 Å of each crystal mix, which for a reactive metal can take up most or all of the contact, as that may be only 11 Å thick", "the search is short and can miss the lowest arrangement, and the barriers have no image lowering or band bending", "the k-mesh is shifted to leave out the zone's centre, so states at a band's very edge aren't sampled; a negative barrier means that the Fermi level lies in the band, and its size is rough", "VASP supplied the band edges' small steps from the k-mesh to the true extrema, and the spin–orbit shift", "in choosing the cells, any more or less O than a stoichiometric face has was priced at whichever end of the semiconductor's range of chemical potentials favours it least", "the search could add or remove outer atoms, so the element that meets the contact needn't be the one that usually ends this face"], "caution": "Some of these results are doubtful; see the notes after them.", "electron_barrier_eV": -0.6, "hole_barrier_eV": 3.1, "hse06_band_gap_eV": 2.5, "interface_energy_J_per_m2": -4.41, "interface_energy_with_no_reservoir_J_per_m2": -1.76, "values_are": "means over the cells", "cells_without_a_result": 0, "barrier_standard_error_eV": 0.24, "barrier_standard_error_is": "from these cells' scatter", "chemical_potentials_against_the_elements_eV": {"Zn": -1.64, "O": -1.64, "La": -1.11, "H": -0.56}, "cells": [{"contact_face": "(100)", "contact_strains_percent": [-1.0, -4.7], "area_angstrom2": 45.4, "formula": "H22La15O46Zn40", "electron_barrier_eV": -0.85, "hole_barrier_eV": 3.34, "interface_energy_J_per_m2": -4.33, "rough_electron_barrier_at_the_opposite_face_eV": 0.28, "depth_of_the_deepest_atom_whose_bonding_differs_from_the_bulks_angstrom": 5.3, "k_mesh": [6, 4, 1], "largest_force_eV_per_angstrom": 0.075, "relaxation_settled": true, "thickest_mixed_layer_angstrom": 1.7, "contact_atoms": 37, "contact_atoms_over_3.6_angstrom_from_the_semiconductors": 9, "structure_from_the_learned_potential": {"lattice_angstrom": [[0.0, 5.61, 0.0], [-8.097, -2.805, 0.0], [0.344, 1.15, 34.96]], "species": ["H", "H", "H", "La", "La", "La", "H", "H", "H", "O", "O", "O", "La", "La", "La", "O", "O", "O", "O", "Zn", "Zn", "Zn", "Zn", "Zn", "O", "O", "O", "O", "O", "Zn", "Zn", "Zn", "Zn", "Zn", "O", "O", "O", "O", "O", "Zn", "Zn", "Zn", "Zn", "Zn", "O", "O", "O", "O", "O", "Zn", "Zn", "Zn", "Zn", "Zn", "O", "O", "O", "O", "O", "Zn", "Zn", "Zn", "Zn", "Zn", "O", "O", "O", "O", "O", "Zn", "Zn", "Zn", "Zn", "Zn", "O", "O", "O", "O", "O", "Zn", "Zn", "Zn", "Zn", "Zn", "Zn", "Zn", "Zn", "O", "Zn", "O", "O", "Zn", "O", "O", "O", "La", "La", "La", "O", "O", "O", "H", "H", "H", "La", "La", "La", "H", "H", "H", "H", "H", "H", "H", "La", "La", "La", "H", "H", "H", "H", "H", "H"], "cartesian_positions_angstrom": [[-5.363, -1.544, -16.036], [-7.871, 1.056, -16.01], [-2.547, 1.214, -15.973], [-7.906, -1.543, -15.638], [-2.797, 4.133, -15.464], [-5.289, 1.352, -15.425], [-1.217, -0.072, -14.305], [-6.707, -0.172, -14.084], [-1.156, 2.642, -14.15], [-6.724, 2.7, -14.084], [-4.069, -0.087, -14.023], [-3.929, 2.724, -14.024], [-2.546, 1.266, -12.776], [-5.38, -1.582, -12.692], [-7.963, 1.344, -12.559], [-1.828, 4.934, -11.927], [-7.114, 3.002, -11.158], [-6.444, 0.072, -10.979], [-1.666, 2.365, -10.771], [-7.965, -1.104, -10.189], [-2.301, 4.344, -10.179], [-5.946, 1.858, -10.092], [-4.657, -0.506, -9.93], [-3.486, 1.979, -9.941], [-1.649, 4.644, -8.325], [-8.065, -0.971, -8.235], [-6.46, 1.864, -8.191], [-4.888, -0.89, -8.021], [-3.221, 1.885, -8.009], [-0.026, 5.565, -7.608], [-1.546, 2.801, -7.536], [-6.536, 0.016, -7.468], [-3.182, -0.014, -7.453], [-4.886, 2.832, -7.445], [-6.498, 0.006, -5.516], [-3.218, -0.002, -5.509], [-4.868, 2.811, -5.498], [-0.011, -0.009, -5.624], [-1.599, 2.809, -5.568], [-0.008, 1.839, -4.902], [-4.863, -0.916, -4.895], [-6.502, 1.88, -4.896], [-1.597, 4.663, -4.893], [-3.225, 1.884, -4.905], [0.0, 1.87, -2.929], [-4.858, -0.935, -2.929], [-6.478, 1.87, -2.929], [-1.619, 4.675, -2.929], [-3.239, 1.87, -2.929], [-6.478, 0.0, -2.296], [-3.239, 0.0, -2.296], [-4.858, 2.805, -2.296], [0.0, 0.0, -2.296], [-1.619, 2.805, -2.296], [-6.478, 0.0, -0.316], [-3.239, 0.0, -0.316], [-4.858, 2.805, -0.316], [0.0, 0.0, -0.316], [-1.619, 2.805, -0.316], [0.0, 1.87, 0.316], [-4.858, -0.935, 0.316], [-6.478, 1.87, 0.316], [-1.619, 4.675, 0.316], [-3.239, 1.87, 0.316], [0.0, 1.87, 2.296], [-4.858, -0.935, 2.296], [-6.478, 1.87, 2.296], [-1.619, 4.675, 2.296], [-3.239, 1.87, 2.296], [-6.478, 0.0, 2.929], [-3.239, 0.0, 2.929], [-4.858, 2.805, 2.929], [0.0, 0.0, 2.929], [-1.619, 2.805, 2.929], [-6.436, 0.0, 4.911], [-3.281, 0.002, 4.921], [-4.848, 2.815, 4.972], [-0.016, -0.001, 4.937], [-1.626, 2.796, 4.928], [0.062, 1.906, 5.543], [-4.859, -0.939, 5.652], [-6.455, 1.854, 5.518], [-1.7, 4.687, 5.598], [-3.261, 1.841, 5.566], [-1.369, 2.872, 7.433], [-0.241, 0.153, 7.381], [-2.79, -0.243, 7.928], [-6.63, 1.859, 7.56], [-6.884, -0.197, 7.91], [-4.897, -0.904, 7.677], [-3.101, 1.835, 7.685], [-4.876, 2.711, 8.098], [-2.646, 4.756, 9.767], [-7.06, -0.072, 9.863], [-5.07, 2.589, 10.061], [-7.403, 2.123, 10.388], [-2.424, 2.527, 10.607], [-4.825, -0.525, 10.592], [-3.49, 1.004, 12.08], [-3.601, 3.741, 12.21], [-0.764, 3.777, 12.061], [-6.238, 1.015, 12.115], [-0.773, 0.969, 11.93], [-6.408, -1.99, 12.162], [-4.842, 2.304, 13.433], [-2.229, -0.456, 13.3], [-7.592, -0.377, 13.399], [-5.162, -0.306, 13.862], [-6.351, -1.925, 15.052], [-3.501, 1.026, 15.058], [-0.879, 3.751, 15.01], [-0.873, 1.018, 14.959], [-6.416, 1.05, 15.048], [-3.514, 3.724, 15.035], [-2.231, 2.388, 16.568], [-7.668, 2.379, 16.541], [-4.956, -0.42, 16.368], [-6.313, 0.926, 17.644], [-3.623, 3.814, 17.752], [-0.873, 0.989, 17.824], [-0.941, 3.83, 17.792], [-6.314, -1.784, 17.714], [-3.624, 0.965, 17.733]]}, "structure_relaxed_in_r2scan": {"lattice_angstrom": [[0.0, 5.61, 0.0], [-8.097, -2.805, 0.0], [0.34, 1.121, 34.995]], "species": ["H", "H", "H", "La", "La", "La", "H", "H", "H", "O", "O", "O", "La", "La", "La", "O", "O", "O", "O", "Zn", "Zn", "Zn", "Zn", "Zn", "O", "O", "O", "O", "O", "Zn", "Zn", "Zn", "Zn", "Zn", "O", "O", "O", "O", "O", "Zn", "Zn", "Zn", "Zn", "Zn", "O", "O", "O", "O", "O", "Zn", "Zn", "Zn", "Zn", "Zn", "O", "O", "O", "O", "O", "Zn", "Zn", "Zn", "Zn", "Zn", "O", "O", "O", "O", "O", "Zn", "Zn", "Zn", "Zn", "Zn", "O", "O", "O", "O", "O", "Zn", "Zn", "Zn", "Zn", "Zn", "Zn", "Zn", "Zn", "O", "Zn", "O", "O", "Zn", "O", "O", "O", "La", "La", "La", "O", "O", "O", "H", "H", "H", "La", "La", "La", "H", "H", "H", "H", "H", "H", "H", "La", "La", "La", "H", "H", "H", "H", "H", "H"], "cartesian_positions_angstrom": [[-5.365, -1.539, -16.083], [-7.95, 1.135, -16.029], [-2.531, 1.238, -16.023], [-7.916, -1.564, -15.657], [-2.756, 4.135, -15.488], [-5.279, 1.365, -15.46], [-1.224, -0.055, -14.294], [-6.727, -0.16, -14.106], [-1.122, 2.627, -14.131], [-6.726, 2.699, -14.057], [-4.072, -0.057, -14.025], [-3.9, 2.746, -14.028], [-2.546, 1.266, -12.779], [-5.368, -1.556, -12.731], [-7.951, 1.352, -12.535], [-1.842, 4.892, -11.946], [-7.088, 3.006, -11.127], [-6.459, 0.058, -10.942], [-1.66, 2.327, -10.731], [-7.952, -1.105, -10.168], [-2.377, 4.278, -10.217], [-5.912, 1.848, -10.098], [-4.665, -0.522, -9.912], [-3.482, 1.935, -9.914], [-1.647, 4.633, -8.324], [-8.067, -0.974, -8.209], [-6.46, 1.864, -8.179], [-4.907, -0.894, -7.994], [-3.22, 1.87, -7.977], [-0.032, 5.557, -7.623], [-1.555, 2.805, -7.549], [-6.54, 0.027, -7.463], [-3.186, -0.038, -7.47], [-4.882, 2.824, -7.45], [-6.502, 0.007, -5.5], [-3.217, -0.011, -5.508], [-4.869, 2.806, -5.488], [-0.012, -0.011, -5.619], [-1.598, 2.807, -5.562], [-0.011, 1.837, -4.908], [-4.862, -0.919, -4.904], [-6.504, 1.883, -4.901], [-1.597, 4.661, -4.899], [-3.224, 1.877, -4.916], [0.0, 1.87, -2.929], [-4.858, -0.935, -2.929], [-6.478, 1.87, -2.929], [-1.619, 4.675, -2.929], [-3.239, 1.87, -2.929], [-6.478, 0.0, -2.296], [-3.239, 0.0, -2.296], [-4.858, 2.805, -2.296], [0.0, 0.0, -2.296], [-1.619, 2.805, -2.296], [-6.478, 0.0, -0.316], [-3.239, 0.0, -0.316], [-4.858, 2.805, -0.316], [0.0, 0.0, -0.316], [-1.619, 2.805, -0.316], [0.0, 1.87, 0.316], [-4.858, -0.935, 0.316], [-6.478, 1.87, 0.316], [-1.619, 4.675, 0.316], [-3.239, 1.87, 0.316], [0.0, 1.87, 2.296], [-4.858, -0.935, 2.296], [-6.478, 1.87, 2.296], [-1.619, 4.675, 2.296], [-3.239, 1.87, 2.296], [-6.478, 0.0, 2.929], [-3.239, 0.0, 2.929], [-4.858, 2.805, 2.929], [0.0, 0.0, 2.929], [-1.619, 2.805, 2.929], [-6.414, 0.018, 4.893], [-3.27, -0.005, 4.919], [-4.856, 2.84, 4.953], [-0.028, 0.037, 4.953], [-1.651, 2.797, 4.908], [0.062, 1.956, 5.494], [-4.843, -0.919, 5.72], [-6.459, 1.873, 5.514], [-1.677, 4.701, 5.618], [-3.297, 1.837, 5.56], [-1.433, 2.849, 7.356], [-0.087, 0.28, 7.507], [-2.45, -0.168, 7.982], [-6.613, 1.866, 7.517], [-6.936, -0.157, 7.894], [-5.059, -0.941, 7.686], [-3.126, 1.824, 7.64], [-4.886, 2.721, 8.103], [-2.615, 4.69, 9.719], [-7.126, -0.1, 9.857], [-5.076, 2.541, 10.044], [-7.433, 2.119, 10.415], [-2.358, 2.485, 10.61], [-4.826, -0.559, 10.512], [-3.472, 0.98, 12.012], [-3.588, 3.704, 12.158], [-0.751, 3.76, 12.08], [-6.227, 0.98, 12.078], [-0.766, 0.951, 11.929], [-6.431, -2.037, 12.144], [-4.845, 2.283, 13.392], [-2.259, -0.477, 13.294], [-7.559, -0.4, 13.403], [-5.16, -0.339, 13.84], [-6.356, -1.94, 15.036], [-3.502, 1.02, 15.045], [-0.874, 3.726, 14.997], [-0.876, 1.013, 14.934], [-6.424, 1.047, 15.022], [-3.513, 3.706, 15.019], [-2.232, 2.378, 16.578], [-7.679, 2.369, 16.56], [-4.956, -0.431, 16.38], [-6.301, 0.944, 17.683], [-3.615, 3.809, 17.763], [-0.887, 0.98, 17.821], [-0.951, 3.819, 17.812], [-6.308, -1.805, 17.723], [-3.621, 0.958, 17.758]]}}, {"contact_face": "(111)", "contact_strains_percent": [-6.7, -6.7], "area_angstrom2": 36.3, "formula": "H20La14O37Zn32", "electron_barrier_eV": -0.36, "hole_barrier_eV": 2.86, "interface_energy_J_per_m2": -4.49, "rough_electron_barrier_at_the_opposite_face_eV": -0.22, "depth_of_the_deepest_atom_whose_bonding_differs_from_the_bulks_angstrom": 5.3, "k_mesh": [6, 6, 1], "largest_force_eV_per_angstrom": 0.084, "relaxation_settled": true, "thickest_mixed_layer_angstrom": 4.3, "contact_atoms": 34, "contact_atoms_over_3.6_angstrom_from_the_semiconductors": 6, "structure_from_the_learned_potential": {"lattice_angstrom": [[6.478, 0.0, 0.0], [-3.239, 5.61, 0.0], [2.33, 0.798, 36.259]], "species": ["H", "H", "H", "O", "H", "H", "H", "O", "O", "O", "La", "La", "La", "O", "Zn", "Zn", "Zn", "Zn", "O", "O", "O", "O", "Zn", "Zn", "Zn", "Zn", "O", "O", "O", "O", "Zn", "Zn", "Zn", "Zn", "O", "O", "O", "O", "Zn", "Zn", "Zn", "Zn", "O", "O", "O", "O", "Zn", "Zn", "Zn", "Zn", "O", "O", "O", "O", "Zn", "Zn", "Zn", "Zn", "O", "O", "O", "O", "Zn", "Zn", "Zn", "Zn", "Zn", "Zn", "Zn", "Zn", "O", "O", "O", "H", "La", "La", "O", "O", "O", "O", "La", "La", "La", "O", "H", "H", "H", "H", "H", "H", "H", "La", "La", "La", "H", "H", "H", "H", "H", "H", "La", "La", "La"], "cartesian_positions_angstrom": [[-1.13, 5.264, -20.225], [7.537, 1.44, -20.163], [2.114, 3.306, -20.296], [2.245, 3.3, -15.314], [5.333, 1.347, -15.293], [-1.121, 5.23, -14.995], [-0.098, 3.192, -14.786], [1.048, 5.306, -13.528], [1.124, 1.294, -13.523], [4.255, 3.418, -13.446], [2.042, 3.326, -12.817], [5.429, 1.586, -12.784], [-1.002, 5.135, -12.475], [0.036, 3.236, -11.451], [3.205, 1.711, -10.137], [0.616, 1.72, -10.119], [1.661, 5.391, -10.043], [-2.503, 4.225, -9.886], [0.065, 1.902, -8.206], [3.247, 1.847, -8.134], [1.625, 4.742, -8.169], [-1.691, 4.614, -8.148], [4.902, 2.74, -7.5], [-0.074, 5.569, -7.532], [1.66, 2.869, -7.519], [0.008, 0.064, -7.452], [-0.001, 0.013, -5.517], [4.866, 2.79, -5.544], [-0.018, 5.6, -5.566], [1.63, 2.822, -5.56], [1.606, 4.686, -4.893], [3.236, 1.858, -4.903], [-1.624, 4.658, -4.892], [0.02, 1.888, -4.884], [1.619, 4.675, -2.929], [3.239, 1.87, -2.929], [-1.619, 4.675, -2.929], [0.0, 1.87, -2.929], [0.0, 0.0, -2.296], [4.858, 2.805, -2.296], [0.0, 5.61, -2.296], [1.619, 2.805, -2.296], [0.0, 0.0, -0.316], [4.858, 2.805, -0.316], [0.0, 5.61, -0.316], [1.619, 2.805, -0.316], [1.619, 4.675, 0.316], [3.239, 1.87, 0.316], [-1.619, 4.675, 0.316], [0.0, 1.87, 0.316], [1.619, 4.675, 2.296], [3.239, 1.87, 2.296], [-1.619, 4.675, 2.296], [0.0, 1.87, 2.296], [0.0, 0.0, 2.929], [4.858, 2.805, 2.929], [0.0, 5.61, 2.929], [1.619, 2.805, 2.929], [0.009, -0.013, 4.954], [4.807, 2.832, 4.956], [0.034, 5.606, 4.921], [1.619, 2.788, 4.893], [1.621, 4.61, 5.564], [3.179, 1.818, 5.684], [-1.583, 4.737, 5.644], [-0.003, 1.926, 5.495], [4.568, 2.908, 7.502], [-0.451, 0.587, 7.504], [1.861, 1.797, 7.869], [-0.294, 4.919, 7.965], [1.671, 4.617, 7.633], [1.157, 2.223, 9.653], [3.623, 0.201, 9.748], [2.882, 0.232, 10.369], [-1.032, 1.993, 10.343], [2.165, 4.096, 10.162], [-2.084, 3.879, 10.683], [-0.187, 0.466, 12.139], [0.457, 3.931, 12.225], [3.355, 2.002, 12.449], [-1.961, 4.014, 13.037], [1.172, 2.106, 13.404], [4.461, 0.293, 13.581], [-1.001, 2.305, 14.33], [2.467, 3.924, 14.382], [2.255, 0.239, 14.42], [0.286, 4.228, 15.565], [0.177, 0.346, 15.544], [-3.264, 2.271, 15.331], [4.501, 0.275, 18.741], [1.329, 2.251, 15.991], [2.299, 0.299, 16.792], [-0.821, 2.268, 16.649], [2.297, 4.216, 16.792], [3.399, 2.291, 17.724], [0.126, 4.047, 17.85], [0.219, 0.384, 17.848], [2.19, 0.401, 19.24], [-0.817, 2.297, 19.266], [2.385, 3.943, 19.109], [3.446, 2.233, 20.3], [0.24, 4.186, 20.28], [0.036, 0.252, 20.294]]}, "structure_relaxed_in_r2scan": {"lattice_angstrom": [[6.478, 0.0, 0.0], [-3.239, 5.61, 0.0], [2.194, 0.981, 36.532]], "species": ["H", "H", "H", "O", "H", "H", "H", "O", "O", "O", "La", "La", "La", "O", "Zn", "Zn", "Zn", "Zn", "O", "O", "O", "O", "Zn", "Zn", "Zn", "Zn", "O", "O", "O", "O", "Zn", "Zn", "Zn", "Zn", "O", "O", "O", "O", "Zn", "Zn", "Zn", "Zn", "O", "O", "O", "O", "Zn", "Zn", "Zn", "Zn", "O", "O", "O", "O", "Zn", "Zn", "Zn", "Zn", "O", "O", "O", "O", "Zn", "Zn", "Zn", "Zn", "Zn", "Zn", "Zn", "Zn", "O", "O", "O", "H", "La", "La", "O", "O", "O", "O", "La", "La", "La", "O", "H", "H", "H", "H", "H", "H", "H", "La", "La", "La", "H", "H", "H", "H", "H", "H", "La", "La", "La"], "cartesian_positions_angstrom": [[-1.098, 5.183, -20.431], [7.261, 1.334, -20.832], [2.164, 3.182, -20.025], [2.32, 3.23, -15.321], [5.379, 1.285, -15.299], [-1.074, 5.161, -15.081], [-0.052, 3.158, -14.811], [1.118, 5.257, -13.536], [1.159, 1.193, -13.551], [4.283, 3.34, -13.427], [2.068, 3.244, -12.869], [5.48, 1.516, -12.788], [-0.945, 5.05, -12.53], [0.06, 3.142, -11.434], [3.202, 1.844, -10.092], [0.715, 1.683, -10.122], [1.526, 5.422, -10.019], [-2.559, 4.468, -9.937], [0.064, 1.903, -8.224], [3.25, 1.853, -8.081], [1.606, 4.75, -8.156], [-1.707, 4.631, -8.147], [4.906, 2.763, -7.533], [-0.092, 5.579, -7.519], [1.655, 2.874, -7.527], [-0.008, 0.078, -7.448], [-0.007, 0.019, -5.512], [4.868, 2.796, -5.555], [-0.024, 5.603, -5.549], [1.626, 2.826, -5.557], [1.6, 4.69, -4.895], [3.238, 1.87, -4.911], [-1.632, 4.659, -4.894], [0.014, 1.897, -4.887], [1.619, 4.675, -2.929], [3.239, 1.87, -2.929], [-1.619, 4.675, -2.929], [0.0, 1.87, -2.929], [0.0, 0.0, -2.296], [4.858, 2.805, -2.296], [0.0, 5.61, -2.296], [1.619, 2.805, -2.296], [0.0, 0.0, -0.316], [4.858, 2.805, -0.316], [0.0, 5.61, -0.316], [1.619, 2.805, -0.316], [1.619, 4.675, 0.316], [3.239, 1.87, 0.316], [-1.619, 4.675, 0.316], [0.0, 1.87, 0.316], [1.619, 4.675, 2.296], [3.239, 1.87, 2.296], [-1.619, 4.675, 2.296], [0.0, 1.87, 2.296], [0.0, 0.0, 2.929], [4.858, 2.805, 2.929], [0.0, 5.61, 2.929], [1.619, 2.805, 2.929], [0.023, -0.042, 4.926], [4.826, 2.777, 4.911], [0.052, 5.598, 4.931], [1.631, 2.777, 4.913], [1.648, 4.604, 5.591], [3.199, 1.823, 5.724], [-1.579, 4.683, 5.547], [0.007, 1.876, 5.482], [4.529, 3.135, 7.569], [-0.789, 0.828, 7.566], [1.618, 1.693, 7.879], [-0.317, 5.24, 7.902], [1.592, 4.735, 7.657], [1.155, 2.306, 9.666], [3.791, 0.437, 9.943], [2.985, 0.591, 10.454], [-0.969, 2.178, 10.533], [2.122, 4.185, 10.198], [-2.155, 4.024, 10.757], [-0.223, 0.607, 12.351], [0.356, 3.974, 12.306], [3.21, 2.219, 12.618], [-2.056, 4.205, 13.097], [1.071, 2.303, 13.725], [4.344, 0.472, 13.688], [-1.145, 2.449, 14.48], [2.374, 4.205, 14.505], [2.147, 0.338, 14.603], [0.165, 4.256, 15.769], [0.16, 0.468, 15.823], [-2.915, 2.705, 15.382], [4.4, 0.421, 18.811], [1.273, 2.326, 16.285], [2.244, 0.372, 17.088], [-0.939, 2.321, 16.924], [2.197, 4.322, 17.015], [3.261, 2.411, 17.961], [0.038, 4.086, 18.113], [0.174, 0.464, 18.12], [2.128, 0.493, 19.501], [-0.941, 2.406, 19.518], [2.328, 4.098, 19.32], [3.34, 2.371, 20.496], [0.161, 4.272, 20.48], [-0.024, 0.372, 20.502]]}}], "notes_on_the_results": {"notes": ["in cells 1 and 2 one or more of the contact's atoms have at least four O neighbours, as in their oxide, which the mixed layer's thickness can miss; the barrier is that of this reacted interface", "in cells 1 and 2 the two interfaces together hold much more O than the semiconductor's formula gives, as the search could add and remove atoms; a real contact with less O to draw on could have another barrier", "at electron barriers under 0.37 eV the Fermi level is inside r²SCAN's own conduction band, whose electrons may hold the barrier up", "in all of its cells the two crystals have mixed, so the interface isn't abrupt: the barrier there is that of the mixed layer found, and not of the contact's own crystal and face, and the interface energy includes the heat of that reaction, as far as this thin cell and short search let it go", "the search could add or remove atoms at the chemical potentials given, as if from a reservoir, and the interface energy includes what that gained; had the two crystals been their only source, with pure elements left over, the same cells would give −1.76 J/m², or less if those elements reacted in turn"]}, "run_times": ["structure search with the learned potential PET-MAD, 3 runs (103 to 172 atoms): 714 to 1,035 s each on 16 vCPUs (AMD EPYC).", "r²SCAN relaxation in our DFT code, 2 runs (103 to 123 atoms): 114 to 182 s each on 16 vCPUs (AMD EPYC).", "r²SCAN single point in our DFT code (123 atoms): 406 s on 16 vCPUs (AMD EPYC).", "r²SCAN single point in our DFT code (103 atoms): 136 s on 16 vCPUs (AMD EPYC)."]}